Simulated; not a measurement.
{"step": "MoO2Cl2* → MoO2Cl* + Cl*", "covered_by": "Si*, 12 in the cell, or 10.7 a nm²", "face": "Mo(110)", "about": "Part of a network of reactions for the thermal atomic layer deposition of Mo on itself. The slab was cut from the crystal at rev-vdW-DF2's lattice (a = 3.149 Å), and is 6.7 Å thick, with its lowest 50% of atoms held. In rev-vdW-DF2's tests of this slab with Cl, CO and an adatom, a finer k-mesh than the energies' moved an energy of adsorption by up to 0.03 eV (1.5%), a wider cell (where the site was the same) by 0.02 eV (0.8%), and more held layers by 0.02 eV (0.9%), where the percentages are of those energies' mean size. ", "method": "Plane-wave PAW DFT in our DFT code. rev-vdW-DF2 made the structures and vibrations, from starts that learned potentials proposed, and r²SCAN+rVV10, optB88-vdW and RPBE are single points on those structures. optB88-vdW is close kin to rev-vdW-DF2, so their agreement shows little. RPBE has no dispersion, so it binds large fragments too weakly, to the slab and to each other. A star marks what is adsorbed. Energies are electronic, with no zero-point energy unless they say so. PET-MAD ran with D3 dispersion. The slab is Mo64, with its lowest 32 atoms held, in a cell of 1.12 nm² by 25 Å, with a dipole correction. Its k-mesh is 2×2 shifted for structures and 3×3 for energies, which are extrapolated from a Gaussian smearing of 0.2 eV. Each energy had a search for lower electronic states. rev-vdW-DF2's also tested for a magnet, and the other methods have spin only where it found one. In a bond or a structure the slab's atoms are marked (s) and the layer's (l), and z is from the slab's highest atom under the layer alone. Atoms count as bonded within 1.22 times the sum of their covalent radii plus 0.1 Å, and hollows of different stacking aren't told apart. Wavenumbers are with the slab held still, so by the reduced mass the stretch of a bond to one of its atoms is too low, by up to about half where that atom is much the lighter. The layer is held still too, so the stretch of a heavy atom's bond to one of its light atoms can be several times too low. The layer serves as the surface. Its atoms stay near their places in the lowest arrangement found in which all touch the slab, and none of the slab's moves by over about 1.8 Å. Each energy is taken against that layer alone. Whatever the equation names is added to the whole layer. Whether such a layer would form, or last at a process's temperature, isn't tested here. Each reactant and product is at its lowest found, in a cell of its own with the whole layer.", "the_layer_alone_in_rev-vdW-DF2": {"copies_by_their_bonds": {"Si to 4 Mo": 8, "Si to 3 Mo": 4}, "contacts_of_bonding_length_between_copies": {"Si–Si": 12}}, "search": "The learned potential PET-MAD began 18 scans and 40 guesses with the bonds half made, and refined the lowest. DFT tried 3 of its lowest paths, and a lower one may exist. Moves between sites are taken to be faster than the step.", "known_errors": ["Against 15 barriers of small molecules on Ru, Rh, Ir and NiAl, derived from measurements (three are those of functionals that match molecular beams, one of them RPBE), the mean absolute error was 0.41 eV (46% of the mean size) in rev-vdW-DF2, 0.50 (55%) in r²SCAN+rVV10, 0.35 (39%) in optB88-vdW and 0.16 (18%) in RPBE. On average rev-vdW-DF2 put the 7 from the gas 0.56 eV (77%) too low, the 5 splittings on the surface 0.29 eV (31%) too low and the 3 recombinations 0.28 eV (22%) too high. In rev-vdW-DF2, 29 differences between them of over 0.2 eV (0.87 on average) were 58% off, and 86% had the right sign. So rev-vdW-DF2 missed our pass mark (0.2 eV and 25%, with differences under 50% off and 85% right in sign). RPBE met it. Trends between faces are barely tested. No measured case had a halogen, a precursor or a large ligand, or was on Mo or a silicide.", "In all 26 whole reactions that were checked against tabulated enthalpies (of metal halides, carbonyls and RuO₄), all four methods put the way from the gaseous precursor to the film too far uphill, by a mean 1.6 to 1.9 eV a molecule (47% to 57% of the mean size). Their spread doesn't show this error, and how it's shared among the steps is unknown.", "That check is of clean faces. Among spectators only two values were checked, water's binding among O on Ru and CO's barrier to burning among O on Rh (with 0.44 of a layer, against the measured 0.5), and the mean absolute error was 0.18 eV (20% of the mean size) in rev-vdW-DF2, 0.33 (37%) in r²SCAN+rVV10, 0.18 (21%) in optB88-vdW and 0.27 (30%) in RPBE. These are too few for a pass.", "A lower arrangement may exist. A fragment that is no step's reactant has seldom had such a start.", "Of 161 random states and tops on covered faces, a search twice as long from another seed found one lower by over 0.1 eV for 29 (18%), by 1.12 eV at most, and only a higher one for 25. It found one for 1 of the 2 that had none.", "In 14 random cases with no spin in the narrower cells, VASP's r²SCAN+rVV10 gave the saddles' heights over their two ends within 0.008 eV of this program's on average (1.0% of their mean size), and 0.04 eV at worst."], "outcome": "The top is a saddle that was converged on DFT's forces, with a negative curvature along its mode. DFT relaxations from its two sides gave the structures before and after it. Those could stop at 0.05 eV/Å, so either may be a shelf and no true minimum.", "top_above_the_reactants_eV": {"covered": {"rev-vdW-DF2": 0.29, "r²SCAN+rVV10": 0.34, "optB88-vdW": 0.28, "RPBE": 0.22, "range": "0.12 eV, 42% of their mean size (0.06 eV without RPBE)"}}, "top_above_the_free_molecule_eV": {"covered": {"rev-vdW-DF2": -1.81, "r²SCAN+rVV10": -2.37, "optB88-vdW": -1.86, "RPBE": -0.64, "range": "1.73 eV, 104% of their mean size (0.56 eV without RPBE)", "signs": "agree"}, "clean": {"rev-vdW-DF2": -4.68, "r²SCAN+rVV10": -5.19, "optB88-vdW": -4.69, "RPBE": -2.68}}, "rates": {"about": "By transition-state theory, at kT/h over the highest in free energy of the top and the two sides, with no tunnelling, diffusion or count of equivalent paths. Where two fragments meet, a constant is per site, and is to be multiplied by both coverages. The adsorbate's atoms vibrate harmonically on a rigid slab, with imaginary modes and those under 50 cm⁻¹ raised to that, which understates the entropy of what is loosely bound. They leave out the layer's own vibrations and the entropy of its arrangements. The products apart have no energy here, so no rise to them is counted.", "°C": [200, 300, 400], "forward": {"rev-vdW-DF2_zero_point_change_to_the_top_eV": -0.01, "rev-vdW-DF2_prefactor_over_the_top_at_300_°C_per_s": "5.1e+12", "log10_rate_constant_per_s": {"rev-vdW-DF2": [9.8, 10.3, 10.7], "r²SCAN+rVV10": [9.3, 9.9, 10.3], "optB88-vdW": [9.8, 10.3, 10.7], "RPBE": [10.5, 10.9, 11.2], "range": [1.2, 1.0, 0.9], "range_without_RPBE": [0.5, 0.4, 0.4]}}, "from_the_gas": {"about": "Of an ideal gas that is trapped at every collision, and then either leaves or takes this step, on 15 sites a nm².", "collisions_per_site_and_s_at_10_Pa": [5700.0, 5200.0, 4800.0], "log10_chance_per_collision": {"rev-vdW-DF2": [0.0, 0.0, 0.0], "r²SCAN+rVV10": [0.0, 0.0, 0.0], "optB88-vdW": [0.0, 0.0, 0.0], "RPBE": [0.0, -0.1, -0.4], "range": [0.0, 0.1, 0.4], "range_without_RPBE": [0.0, 0.0, 0.0]}}}, "in_rev-vdW-DF2": {"apart": {"MoO2Cl2*": "Mo to 2 Si; Cl to 1 Si; O to 1 Si"}, "along_the_path": {"before": {"eV_against_the_top_on_the_structures_mesh": -0.1, "parting_Mo1–Cl3_Å": 2.58, "bonded": "Mo to 2 Si; Cl to 1 Si; O to 1 Si"}, "top": {"eV_against_the_top_on_the_structures_mesh": 0.0, "parting_Mo1–Cl3_Å": 3.19, "bonded": "Mo to 2 Si; Cl to 1 Si; O to 1 Si"}, "after": {"eV_against_the_top_on_the_structures_mesh": -0.12, "parting_Mo1–Cl3_Å": 4.26, "bonded": "Mo to 3 Si; Cl to 1 Si; O to 1 Si"}}, "at_the_top": {"bonds_to_the_slab_Å": {"Mo1–Si(l)": [2.46, 2.97], "Cl3–Si(l)": [2.13], "O5–Si(l)": [1.67]}, "own_bonds_Å": {"Mo1–Cl2": 2.3, "Mo1–O4": 1.68, "Mo1–O5": 1.93}, "bader_charge_e": -1.51, "bader_charges_e": {"Mo1": 1.77, "Cl2": -0.52, "Cl3": -0.7, "O4": -0.72, "O5": -1.33}, "work_function_eV": {"the_layer_alone": 5.19, "with_it": 5.47}, "moment_of_the_cell_μB": 0.63, "wavenumbers_cm-1": "46i 47 67 78 87 118 124 158 196 228 293 371 538 615 982", "structure_Å": "Mo1 0.00 0.00 3.93; Cl2 2.08 -0.88 4.34; Cl3 -0.47 -3.15 4.11; O4 -1.18 0.01 5.12; O5 0.50 1.79 3.42; Si(l) -1.19 -0.53 1.84; Si(l) 0.58 1.96 1.77; Si(l) -0.65 -3.10 1.99"}}, "doubts": ["Some of these results are doubtful; see the notes after them."], "notes_on_the_results": {"doubts": ["In rev-vdW-DF2 1 of 5 starts of MoO2Cl2* didn't stay as they were. The lowest of those became MoO2Cl* + Cl*, 0.23 eV above the given state, which may be short-lived.", "On PET-MAD 51 of 64 starts of MoO2Cl2* on the clean face broke up, so it may split as it lands. Its state is only the lowest that stayed whole."]}, "run_times": ["a search for a fragment's layers with the learned potential PET-MAD (89 atoms): 1,412 s on 16 vCPUs (AMD EPYC).", "anneals by molecular dynamics, and relaxations with a learned potential, and not DFT (76 atoms): 113 s on one shared H100.", "relaxations with a learned potential, and not DFT (76 atoms): 1 s on one shared H100.", "rev-vdW-DF2 relaxation of a slab in our DFT code, 5 runs (76 atoms): 47 to 66 s each on 16 vCPUs (AMD EPYC).", "rev-vdW-DF2 single point on a slab in our DFT code, with a search for lower electronic states, 4 runs (76 to 81 atoms): 22 to 617 s each on 16 vCPUs (AMD EPYC, Intel Xeon).", "a search for a fragment's poses with the learned potential PET-MAD (81 atoms): 422 s on 16 vCPUs (AMD EPYC).", "a search for a step's saddles with the learned potential PET-MAD (81 atoms): 714 s on 16 vCPUs (AMD EPYC).", "rev-vdW-DF2 search for a saddle and its ends in our DFT code, with the learned potential PET-MAD choosing the steps (81 atoms): 2,932 s on 16 vCPUs (AMD EPYC).", "r²SCAN+rVV10 single point on a slab in our DFT code, with a search for lower electronic states, 2 runs (76 to 81 atoms): 166 to 661 s each on 16 vCPUs (AMD EPYC).", "optB88-vdW single point on a slab in our DFT code, with a search for lower electronic states, 2 runs (76 to 81 atoms): 41 to 498 s each on 16 vCPUs (AMD EPYC).", "RPBE single point on a slab in our DFT code, with a search for lower electronic states, 2 runs (76 to 81 atoms): 73 to 476 s each on 16 vCPUs (AMD EPYC, Intel Xeon).", "rev-vdW-DF2 force constants of an adsorbate by finite differences in our DFT code (81 atoms): 831 s on 16 vCPUs (AMD EPYC)."]}